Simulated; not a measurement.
{"formula": "SrAgAu2Al", "space_group": "I-4m2", "property": "orbital make-up of the electronic states", "method": {"name": "r²SCAN, with Löwdin's projections of the states", "program": "our DFT code", "known_error": "In our tests on 61 crystals, our DFT code and VASP agreed within 0.05 eV on a centre and 1 point on a share nine times in ten, but another choice of orbitals often changes a share by 10 to 60% of itself, and typically moves a centre by 0.1 eV, or by 0.3 for an early metal's d and 0.7 for a metal's p."}, "notes": ["Our DFT code projects the states on free atoms' orbitals, made orthogonal by Löwdin's method, and our own script averages over energy, so counts and shares are approximate.", "A shell's centre is the mean energy of the middle 80% of its filled states, over all its element's atoms, and its marks are the means around their 10% and 90% points. Its count includes its share of the bonds, so a formally empty shell has one too.", "Energies are from the Fermi level, and states are counted down to −12 eV, or −17 for Al 3p. A shell may have gaps between its marks, so its centre is a mean and needn't be a level. Weight in a distant band can pull a mark far out, and the centre too.", "Densities of states are of both spins, and are converged to about 5%, except beside narrow peaks and in dips. Those at the Fermi level are averaged over about 0.1 eV, so beside a steep edge they take in its tail.", "The rest of the states lies in shells that aren't named, such as most elements' outer s, or in no orbital, as between the atoms. Most metals' empty p shells aren't projected on, so their neighbours' counts and shares take in part of that weight.", "The empty d shell of Sr is projected on for the shares, and not for the counts.", "The d shell of Sr is wide enough to take in part of the neighbours' states, so its weight at the Fermi level can be too high.", "These states are calculated without spin–orbit coupling, which would split Au 5d."], "values": {"filled_shells": {"Ag 4d": {"electrons_per_atom": 9.8, "centre_eV": -4.9, "lower_mark_eV": -6.1, "upper_mark_eV": -3.3}, "Au 5d": {"electrons_per_atom": 9.7, "centre_eV": -4.86, "lower_mark_eV": -6.0, "upper_mark_eV": -3.4}, "Al 3p": {"electrons_per_atom": 2.5, "centre_eV": -3.15, "lower_mark_eV": -6.2, "upper_mark_eV": -0.4}}, "states_at_the_fermi_level_per_eV_per_atom": 0.32, "mean_states_per_eV_per_atom_in_ranges_from_the_fermi_level": {"−1.5 to 0 eV": 0.34, "−0.3 to 0 eV": 0.33, "0 to 0.3 eV": 0.32, "0 to 1.5 eV": 0.45}, "shares_at_the_fermi_level_percent": {"Al 3p": 36, "Sr 4d": 20, "Au 5d": 9, "Ag 4d": 3, "the rest": 32}, "states_at_the_fermi_level_per_eV_per_atom_of_its_element": {"Sr 4d": 0.31, "Ag 4d": 0.043, "Au 5d": 0.071, "Al 3p": 0.58}}, "structure": {"cell": {"a": 4.25, "c": 12.307}, "sites": [["Sr", "2a", 0, 0, 0], ["Ag", "2c", 0, 0.5, 0.25], ["Au", "4e", 0, 0, 0.3872], ["Al", "2d", 0, 0.5, 0.75]], "relaxed_in": "r²SCAN", "starting_structure": "a calculated one from the Alexandria database"}, "ground_state": {"method": "r²SCAN", "program": "our DFT code", "energy_above_hull_meV_per_atom": 94, "magnetic_order": "none"}, "notes_on_the_results": {"notes": ["Within 1.5 eV of the Fermi level the density of states, per eV and atom and averaged over about 0.1 eV, is highest (0.55) at +0.55 eV. Within 1.5 eV of the Fermi level it is lowest (0.20) at −1.40 eV."]}, "run_times": {"this_property": ["Our DFT code, r²SCAN single point with density of states, 2 runs (5 atoms, 9×9×9 k-mesh, 16×16×16 k-mesh for the density of states): 85 s to 1.9 min each on 4 vCPUs (Intel Xeon).", "Of these, the runs added for the analysis of the shells (methods run: r²SCAN) used 5.7 vCPU-minutes.", "Of these, the runs added for the analysis of the Fermi level (methods run: r²SCAN) used 7.5 vCPU-minutes.", "A calculation may also rest on runs that weren't added for it."]}}